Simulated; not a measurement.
{"formula": "ScSi", "space_group": "Cmcm", "property": "plasma frequency and Fermi velocity", "method": {"name": "r²SCAN", "program": "The DFT code and BoltzTraP2 26.3.1", "known_error": "In our tests on 28 metals, its plasma frequencies missed the measured ones by 13% in the median and were mostly too high, most of all in the magnets Fe and FeSn, at 1.7 and 2.6 times the measured."}, "notes": ["BoltzTraP2 interpolated the bands from 475 irreducible k-points. The sums over the Fermi surface are at 300 K, without spin–orbit coupling. The plasma frequency is Drude's, unscreened. All electrons are taken to have one mean free path λ, which isn't calculated. Correlations that make electrons heavier are left out."], "structure": {"cell": {"a": 3.992, "b": 9.892, "c": 3.663}, "sites": [["Sc", "4c", 0, 0.139, 0.25], ["Si", "4c", 0, 0.4193, 0.25]], "relaxed_in": "r²SCAN", "starting_structure": "a calculated one from the Materials Project"}, "values": {"plasma_frequency_eV": 4.05, "rms_fermi_velocity_1e5_m_per_s": 4.84, "resistivity_times_mean_free_path_1e-16_ohm_m2": 14.9, "lowest_plasma_frequency_eV": 2.37, "highest_plasma_frequency_eV": 5.92, "resistivity_times_mean_free_path_along_best_axis_1e-16_ohm_m2": 6.96, "resistivity_times_mean_free_path_along_worst_axis_1e-16_ohm_m2": 41.7}, "ground_state": {"method": "r²SCAN", "program": "dft", "energy_above_hull_meV_per_atom": 0, "magnetic_order": "none"}, "notes_on_the_results": {"notes": ["The plasma frequency is 5.92 eV along c, 2.92 along b and 2.37 along a, with a root mean square of 4.05.", "The resistivity times λ is 6.96 × 10⁻¹⁶ Ω m² along c, 30.0 along b and 41.7 along a, with a harmonic mean of 14.9."]}, "run_times": {"this_property": ["r²SCAN single point with band energies, 3 runs (4 atoms, 560 k-points): from 6 s (bands at 180 k-points) to 12 s (bands at 475 k-points) on 4 vCPUs, summing to 28 s.", "BoltzTraP2, band interpolation and Boltzmann transport, 2 runs (4 atoms, 3 bands): 4 s (180 irreducible k-points) and 4 s (475 irreducible k-points) on 4 vCPUs (Intel Xeon).", "Together these used 2.4 vCPU-minutes."]}}